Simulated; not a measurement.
{"formula": "TaRuIrGa", "space_group": "I-4m2", "property": "orbital make-up of the electronic states", "method": {"name": "r²SCAN, with Löwdin's projections of the states", "program": "our DFT code", "known_error": "In our tests on 61 crystals, our DFT code and VASP agreed within 0.05 eV on a centre and 1 point on a share nine times in ten, but another choice of orbitals often changes a share by 10 to 60% of itself, and typically moves a centre by 0.1 eV, or by 0.3 for an early metal's d and 0.7 for a metal's p."}, "notes": ["Our DFT code projects the states on free atoms' orbitals, made orthogonal by Löwdin's method, and our own script averages over energy, so counts and shares are approximate.", "A shell's centre is the mean energy of the middle 80% of its filled states, over all its element's atoms, and its marks are the means around their 10% and 90% points. Its count includes its share of the bonds, so a formally empty shell has one too.", "Energies are from the Fermi level, and states are counted down to −12 eV, or −17 for Ta 5d, Ga 4s and Ga 4p. A shell may have gaps between its marks, so its centre is a mean and needn't be a level. Weight in a distant band can pull a mark far out, and the centre too.", "Densities of states are of both spins, and are converged to about 5%, except beside narrow peaks and in dips. Those at the Fermi level are averaged over about 0.1 eV, so beside a steep edge they take in its tail.", "The rest of the states lies in shells that aren't named, such as most elements' outer s, or in no orbital, as between the atoms. Most metals' empty p shells aren't projected on, so their neighbours' counts and shares take in part of that weight.", "These states are calculated without spin–orbit coupling, which would split Ir 5d and Ta 5d."], "values": {"filled_shells": {"Ta 5d": {"electrons_per_atom": 3.7, "centre_eV": -3.75, "lower_mark_eV": -6.5, "upper_mark_eV": -1.5}, "Ru 4d": {"electrons_per_atom": 7.4, "centre_eV": -2.74, "lower_mark_eV": -5.4, "upper_mark_eV": -1.0}, "Ir 5d": {"electrons_per_atom": 7.9, "centre_eV": -3.69, "lower_mark_eV": -5.6, "upper_mark_eV": -1.4}, "Ga 4s": {"electrons_per_atom": 1.1, "centre_eV": -7.99, "lower_mark_eV": -9.7, "upper_mark_eV": -2.4}, "Ga 4p": {"electrons_per_atom": 2.4, "centre_eV": -4.43, "lower_mark_eV": -7.0, "upper_mark_eV": -1.5}}, "states_at_the_fermi_level_per_eV_per_atom": 0.25, "mean_states_per_eV_per_atom_in_ranges_from_the_fermi_level": {"−1.5 to 0 eV": 0.53, "−0.3 to 0 eV": 0.26, "0 to 0.3 eV": 0.25, "0 to 1.5 eV": 0.52}, "shares_at_the_fermi_level_percent": {"Ru 4d": 33, "Ta 5d": 23, "Ir 5d": 23, "Ga 4p": 11, "Ga 4s": 2, "the rest": 7}, "states_at_the_fermi_level_per_eV_per_atom_of_its_element": {"Ta 5d": 0.23, "Ru 4d": 0.33, "Ir 5d": 0.23, "Ga 4s": 0.02, "Ga 4p": 0.11}}, "structure": {"cell": {"a": 4.147, "c": 6.904}, "sites": [["Ta", "2a", 0, 0, 0], ["Ru", "2c", 0, 0.5, 0.25], ["Ir", "2d", 0, 0.5, 0.75], ["Ga", "2b", 0, 0, 0.5]], "relaxed_in": "r²SCAN", "starting_structure": "a calculated one from the Alexandria database"}, "ground_state": {"method": "r²SCAN", "program": "our DFT code", "energy_above_hull_meV_per_atom": 48, "magnetic_order": "none"}, "notes_on_the_results": {"notes": ["Within 1.5 eV of the Fermi level the density of states, per eV and atom and averaged over about 0.1 eV, is highest (1.19) at the lower end of that range. Within 1.5 eV of the Fermi level it is lowest (0.25) at +0.10 eV."]}, "run_times": {"this_property": ["Our DFT code, r²SCAN single point with density of states (4 atoms, 10×10×10 k-mesh, 19×19×19 k-mesh for the density of states): 50 s on 4 vCPUs (AMD EPYC)."]}}